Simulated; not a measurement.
{"formula": "Fe", "space_group": "Cmcm", "property": "Bader charges", "method": {"name": "r²SCAN, with Bader's analysis of the density", "program": "our DFT code", "known_error": "In our tests on over 100 crystals, our DFT code's and VASP's mean charges of an element differed by 0.01 e in the median, and by about 0.3 e at most, in perchlorates, where our DFT code's match a calculation with all the electrons."}, "notes": ["A Bader charge is not an oxidation state: in a salt it's usually smaller, and in an alloy it also counts how the atoms share the space.", "Our own script averages the atoms' charges, and gives any maximum of the density on a bond between two like atoms of a non-metal or metalloid to those atoms.", "Electrons between the atoms, as in an electride, count as an atom's unless the density has a maximum there.", "The remaining notes are on the crystal's structure and ground state.", "r²SCAN can give a metal moments that are too large, or that the real one lacks, and can choose the wrong order."], "caution": "The crystal's structure or ground state is in some doubt; see the notes after the results.", "structure": {"cell": {"a": 2.414, "b": 4.714, "c": 4.271}, "sites": [["Fe", "4c", 0, 0.1359, 0.25]], "relaxed_in": "r²SCAN", "starting_structure": "a calculated one from the Materials Project"}, "values": {"mean_charges_e": {"Fe": 0.0}, "mean_basin_volumes_Å3": {"Fe": 12.2}}, "ground_state": {"method": "r²SCAN", "program": "our DFT code", "energy_above_hull_meV_per_atom": 115, "magnetic_order": "ferromagnetic"}, "notes_on_the_results": {"notes": ["The remaining notes are on the crystal's structure and ground state.", "Another structure of this formula, a measured one (COD 9006587) in space group Im-3m, lies 115 meV per atom below the crystal."]}, "run_times": {"this_property": ["Our DFT code, r²SCAN single point with Bader charges (2 atoms, 8,640 k-points, spin-polarised): 45 s on 4 vCPUs (AMD EPYC)."]}}